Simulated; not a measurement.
{"material": "amorphous C₆₃H₂₂Si₉N₆ at 2.760 g/cm³", "nominal_atomic_percent": {"C": 63.0, "H": 22.0, "N": 6.0, "Si": 9.0}, "how_its_cells_were_made": "Learned potentials (NEPs) cooled 6 melts of about 117 atoms (starting temperature 4000 K) at 8.8 to 35 K/ps, at the stated density. Of several coolings of each, the amorphous one of lowest energy was annealed by the learned potential PET-MAD. The amorphous ones were 5 from NEP89. VASP, in r²SCAN+rVV10 without spin, then relaxed each glass's atoms at 0 K. Springs hindered gas molecules from forming while it was hot. The density is an input. So fast a quench leaves far more dangling bonds than a real film has, and the composition may really crystallise or unmix.", "remarks": ["Some of these results are doubtful; see the notes after them."], "cell": "Number 1 of 5. One cell's values scatter about the glass's.", "atoms_in_the_cell": {"C": 76, "H": 27, "N": 7, "Si": 11}, "structure": {"method": "A learned potential's quench, last relaxed in r²SCAN+rVV10 by our DFT code.", "cubic_cell_side_angstrom": 9.323, "positions_angstrom": {"C": [[4.45, 2.2, 1.85], [8.01, 0.23, 5.15], [4.68, 3.63, 1.84], [8.25, 4.64, 3.62], [5.4, 0.87, 5.89], [4.38, 6.55, 2.31], [4.98, 0.08, 8.18], [7.99, 6.69, 6.73], [0.06, 2.12, 7.18], [9.13, 7.31, 4.67], [6.26, 8.23, 2.01], [7.51, 8.81, 7.95], [7.87, 5.12, 4.89], [5.02, 1.58, 8.43], [1.74, 4.65, 2.4], [6.64, 5.74, 1.85], [7.12, 4.24, 5.72], [8.44, 0.45, 8.65], [8.26, 6.37, 5.42], [6.23, 8.66, 8.7], [6.07, 4.02, 0.01], [1.43, 2.1, 9.11], [9.24, 8.02, 0.93], [1.89, 3.99, 1.12], [4.73, 7.9, 4.6], [8.39, 4.3, 0.9], [0.59, 1.04, 2.73], [7.22, 0.16, 3.91], [5.78, 2.5, 7.53], [3.37, 5.85, 5.57], [5.57, 1.21, 2.25], [6.85, 2.63, 3.95], [7.39, 5.76, 7.54], [4.14, 6.68, 6.57], [4.29, 5.45, 4.48], [7.68, 2.0, 1.11], [3.18, 1.83, 1.49], [1.71, 8.14, 7.5], [0.34, 8.65, 6.9], [4.82, 6.68, 3.82], [8.34, 8.91, 0.54], [3.74, 8.8, 9.01], [8.0, 3.15, 1.78], [5.7, 6.85, 1.63], [6.88, 4.58, 7.04], [4.49, 9.08, 3.78], [4.66, 4.21, 0.44], [6.71, 1.08, 1.34], [6.19, 3.75, 7.91], [8.34, 7.97, 7.29], [9.27, 7.18, 2.14], [6.22, 1.33, 3.64], [0.28, 0.67, 7.67], [7.14, 6.07, 8.91], [9.28, 8.7, 5.34], [7.05, 5.0, 0.59], [3.71, 7.24, 9.25], [1.54, 0.9, 8.46], [2.19, 2.68, 0.84], [2.84, 0.51, 1.78], [4.93, 9.18, 6.68], [6.04, 2.1, 6.25], [2.36, 9.1, 8.33], [5.04, 0.99, 4.5], [3.41, 7.4, 1.47], [6.65, 2.98, 5.29], [6.87, 9.03, 0.84], [7.3, 8.35, 3.14], [8.2, 1.85, 9.08], [8.51, 7.58, 3.3], [7.66, 3.44, 3.13], [5.02, 9.13, 2.32], [4.64, 7.94, 5.97], [3.82, 8.88, 1.33], [0.08, 2.65, 8.63], [1.77, 0.09, 2.61]], "H": [[7.8, 6.86, 9.25], [0.84, 6.27, 0.19], [0.71, 9.28, 4.82], [8.97, 2.16, 4.11], [2.31, 0.64, 6.34], [3.2, 2.57, 7.39], [7.52, 6.2, 2.22], [2.23, 6.7, 3.5], [6.31, 5.13, 2.67], [8.43, 2.35, 6.72], [5.42, 1.71, 0.1], [3.99, 3.68, 9.1], [0.8, 8.01, 0.29], [9.02, 0.44, 2.87], [5.91, 6.54, 3.79], [4.0, 1.93, 8.54], [4.29, 5.23, 0.44], [0.48, 1.47, 1.75], [6.29, 3.07, 0.46], [7.3, 9.26, 5.92], [5.06, 4.83, 4.93], [2.22, 7.91, 5.01], [5.66, 3.77, 2.26], [7.44, 2.27, 8.43], [0.87, 2.44, 6.54], [4.95, 6.01, 6.93], [8.27, 1.24, 5.4]], "N": [[3.4, 3.06, 6.54], [3.11, 3.13, 3.91], [2.1, 5.16, 7.75], [1.18, 4.56, 5.16], [2.51, 0.92, 5.4], [9.06, 4.02, 8.92], [0.58, 2.06, 3.76]], "Si": [[2.79, 6.72, 7.79], [3.63, 4.64, 2.97], [2.7, 9.08, 4.25], [1.15, 4.92, 9.08], [3.63, 2.15, 5.11], [1.48, 3.48, 3.83], [1.54, 6.26, 4.86], [2.5, 4.44, 6.28], [9.32, 5.3, 2.26], [1.73, 7.56, 2.28], [5.57, 7.01, 9.15]]}}, "density": {"method": "It's an input.", "g_per_cm3": 2.76}, "pressure": {"method": "The static pressure at that density, in r²SCAN+rVV10 by our DFT code.", "known_error": "It was within 1.5 GPa of VASP's in 19 films. It depends on the quench, and isn't a prediction of a deposited film's stress.", "caution": "Some of these results are doubtful; see the notes after them.", "gpa": 19.2, "notes_on_the_results": {"caution": ["At this density the quenched network is strongly compressed, so the values below aren't those of a film that is free of stress."]}}, "thermal_conductivity": {"method": "Calculated by the harmonic theory of Allen and Feldman, in r²SCAN+rVV10 without spin, by our plane-wave PAW DFT code. That relaxed the cell's atoms again at its volume, to 0.003 eV/Å, and found its force constants by perturbation theory, at 500 eV and the k-point (¼, ¼, ¼). They were interpolated to 4×4×4 wavevectors. The long-ranged forces of the Born charges are left out in this cell, where the filled and empty levels at that k-point, which may be a defect's, lie within 0.5 eV, and the levels there are smeared by 0.05 eV. A mode's diffusivity sums its couplings to the others by the heat flux, and we gave that sum's delta function a Gaussian's standard deviation of 2.5 meV, which is four spacings of the lower half of the modes. The modes have Bose–Einstein statistics, and the structure is frozen at every temperature. Anharmonicity, the long free paths of sound waves, any electrons' heat and a film's interfaces are left out.", "known_error": "It failed its check, and can read far too low. For 17 films of silicon nitride, silicon and carbon at room temperature, it gave a median 0.7 of the measured value, and 0.4 to 1.0 for eight in ten. It told them apart no better than one constant does. Hydrogenated silicon came out at a third of the measured value, and a bulk diamond-like carbon at under a tenth. Three carbon films read 0.8 to 1.5 at room temperature, and 0.4 to 0.9 at 100 K.", "cautions": ["Some of these results are doubtful; see the notes after them."], "at_300_k_w_per_m_k": 1.43, "along_x_y_and_z_at_300_k_w_per_m_k": [1.06, 1.66, 1.55], "by_temperature_w_per_m_k": {"100 K": 0.409, "150 K": 0.721, "200 K": 1.0, "250 K": 1.23, "300 K": 1.43, "400 K": 1.71, "500 K": 1.89, "600 K": 2.01}, "notes_on_the_results": {"cautions": ["In this cell, halving or doubling the Gaussian changes the value at 100 K by 20%."]}}, "notes_on_the_results": {"remarks": ["1 of the 6 melts ended with crystallites or stacked layers, and is left out."]}, "run_times": ["r²SCAN+rVV10 relaxation, perturbation theory and Allen–Feldman sums in our DFT code (121 atoms): 428 s on 16 vCPUs (AMD EPYC)."]}